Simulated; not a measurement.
{"formula": "SrIn2S4", "space_group": "Cccm", "property": "lattice thermal conductivity", "of": {"temperature_K": 600}, "method": {"name": "the phonons' Boltzmann equation with three-phonon, four-phonon and isotope scattering, and wave-like tunnelling between branches, on forces from r²SCAN+rVV10", "program": "The DFT code, phono3py 4.13 and FourPhonon 1.3, with our own scripts for the force constants", "known_error": "In our test of r²SCAN near 300 K on 7 crystals with such strongly damped phonons, it was typically a factor of 1.4 from the measured value, and mostly too low."}, "notes": ["The crystal is taken as perfectly ordered, and any mixing of its elements on one kind of site, as in a solid solution, would usually lower the conductivity, and greatly if their masses differ widely.", "The conductivity is a mean over directions, for the perfect lattice as it is at 0 K, whether or not that survives to this temperature.", "The force constants were fitted to the forces in 100 randomly displaced supercells, with Born charges found by perturbation theory with r²SCAN.", "The strongest bonds set the cubic forces' share, which says little of a loosely held atom.", "The carriers' medians are weighted by the heat that each mode carries, and that of the free path needn't be the product of the other two. These medians follow whichever modes still carry the heat, so more scattering can raise them.", "Branches are counted from the lowest at each wavevector.", "The phonons' mesh has 630 wavevectors, and a listed mode's share of the heat is that of all its equivalent wavevectors together. The modes nearest Γ also stand for the longer waves that the mesh misses, so their shares, and those of the lowest frequencies, depend on the mesh.", "Tunnelling between branches is in the conductivity, and is left out of the shares of the heat and of the medians.", "An element's sites are numbered in the order in which the structure lists them.", "Wavevectors q are in the reciprocal axes of the conventional cell.", "The remaining notes are on the crystal's structure and ground state.", "The gap in r²SCAN+rVV10 is typically 20 to 30% too narrow, by our tests."], "caution": "Some of these results are doubtful; see the notes after them.", "values": {"conductivity_W_per_m_K": 1.4, "conductivity_by_axis_W_per_m_K": {"a": 2.0, "b": 1.0, "c": 1.1}, "isotopically_pure_conductivity_W_per_m_K": 1.4, "conductivity_in_100_nm_grains_W_per_m_K": 1.1, "conductivity_by_axis_within_one_100_nm_grain_W_per_m_K": {"a": 1.6, "b": 0.79, "c": 0.85}, "frequency_below_which_heat_is_carried_in_100_nm_grains_cm-1": {"50%": 43, "90%": 139}, "percent_of_heat_by_the_lowest_three_branches_in_100_nm_grains": 59, "lattice_thermal_diffusivity_mm2_per_s": 0.87, "isochoric_heat_capacity_MJ_per_m3_K": 1.58, "heat_carriers": {"median_free_path_nm": 18, "median_speed_km_per_s": 2.0, "median_lifetime_ps": 8.3, "percent_of_heat_capacity_that_carries_half_the_heat": 0.73}, "frequency_below_which_heat_is_carried_cm-1": {"50%": 35, "90%": 123}, "percent_of_heat_by_frequency_cm-1": {"0 to 20": 16, "20 to 40": 42, "40 to 60": 17, "60 to 80": 7, "80 to 100": 6, "100 to 120": 2, "120 to 140": 3, "140 to 160": 3, "over 160": 4}, "percent_of_heat_by_branch": {"1": 21, "2": 24, "3": 24, "4": 5, "5": 4, "6": 1, "7 to 42": 23}, "modes_that_carry_the_most_heat": [{"branch": 3, "at": "q = (1/9, 0, 0)", "equivalent_wavevectors": 2, "frequency_cm-1": 30, "speed_km_per_s": 5.2, "lifetime_ps": 28, "percent_of_heat": 4.3}, {"branch": 3, "at": "q = (1/9, 0, 1/5)", "equivalent_wavevectors": 4, "frequency_cm-1": 35, "speed_km_per_s": 4.1, "lifetime_ps": 17, "percent_of_heat": 2.9}, {"branch": 3, "at": "q = (1/9, 1/7, 0)", "equivalent_wavevectors": 4, "frequency_cm-1": 33, "speed_km_per_s": 4.7, "lifetime_ps": 14, "percent_of_heat": 2.8}, {"branch": 2, "at": "q = (1/9, 1/7, 1/5)", "equivalent_wavevectors": 8, "frequency_cm-1": 26, "speed_km_per_s": 2.5, "lifetime_ps": 22, "percent_of_heat": 2.5}, {"branch": 3, "at": "q = (0, 0, 1/5)", "equivalent_wavevectors": 2, "frequency_cm-1": 24, "speed_km_per_s": 3.7, "lifetime_ps": 27, "percent_of_heat": 2.5}, {"branch": 1, "at": "q = (1/9, 0, 0)", "equivalent_wavevectors": 2, "frequency_cm-1": 11, "speed_km_per_s": 2.0, "lifetime_ps": 97, "percent_of_heat": 2.2}, {"branch": 3, "at": "q = (1/9, 1/7, 1/5)", "equivalent_wavevectors": 8, "frequency_cm-1": 37, "speed_km_per_s": 3.5, "lifetime_ps": 9.4, "percent_of_heat": 2.1}, {"branch": 1, "at": "q = (0, 0, 1/5)", "equivalent_wavevectors": 2, "frequency_cm-1": 12, "speed_km_per_s": 1.9, "lifetime_ps": 83, "percent_of_heat": 2.1}], "heat_capacity_weighted_anharmonic_linewidth_percent_of_frequency": 5.3, "cubic_forces_at_classical_thermal_displacements_percent_of_harmonic": 26, "four_phonon_percent_of_heat_carrying_phonons_scattering": 14, "tunnelling_percent_of_conductivity": 12}, "structure": {"cell": {"a": 6.543, "b": 10.41, "c": 10.543}, "sites": [["Sr", "4a", 0, 0, 0.25], ["In", "8l", 0.0034, 0.2772, 0], ["S", "8k", 0.25, 0.25, 0.1774], ["S", "8l", 0.2176, 0.9262, 0]], "relaxed_in": "r²SCAN+rVV10", "starting_structure": "a calculated one from the Open Quantum Materials Database"}, "ground_state": {"method": "r²SCAN+rVV10", "program": "dft", "energy_above_hull_meV_per_atom": 16, "magnetic_order": "none"}, "notes_on_the_results": {"notes": ["The conductivity would be 15% higher without four-phonon scattering, and unchanged in the relaxation-time approximation.", "Our own correction for the longest sound waves, which phono3py's mesh samples poorly, gives 12% of the conductivity.", "The grains' walls are taken to scatter every phonon. The conductivity in grains includes 0.17 W/(m K) of tunnelling, which was calculated again with the walls' scattering added to the modes' widths. The values by axis within one grain include tunnelling.", "Tunnelling isn't calculated again for the mean values without four-phonon scattering and with one isotope of each element, but is held at 0.17 W/(m K).", "By the fitted force constants, the lowest optical mode at Γ is 55 cm⁻¹, moving the atoms mostly along a, with 72% of its kinetic energy on In and 28% on S (15% on S2 and 13% on S1); and the lowest mode of the waves that double the cell, at q = (0, 0, 1/2), is 30 cm⁻¹, moving the atoms mostly along a, with 55% of its kinetic energy on In, 26% on S (13% on S1 and 13% on S2) and 19% on Sr. Under 40 cm⁻¹ the fit can be off by tens of cm⁻¹, and can hide a weak instability. A mode can be low because its atoms are heavy, so these shares needn't show which atom is held most loosely.", "At 600 K its phonons are strongly damped. Heat then also shifts their frequencies, which is left out, and can change the value by a third or more.", "A separate calculation of its harmonic spectrum, by frozen waves, found no imaginary mode at its own wavevectors.", "The remaining notes are on the crystal's structure and ground state.", "The crystal lies 16 meV per atom above another structure of this formula, a measured one (COD 8104369) in space group Fddd."]}, "run_times": {"this_property": ["Drawing of randomly displaced supercells: 1 s on 4 vCPUs (AMD EPYC).", "r²SCAN+rVV10 single point, 104 runs: from 5 s (42 atoms, 6 k-points) to 25 s (70 atoms, 12 k-points) on 16 vCPUs, summing to 23 min.", "r²SCAN DFPT permittivity and Born charges with their ground state (14 atoms, 48 k-points, further k-points of its own for the field's response): 16 s on 16 vCPUs (AMD EPYC).", "phono3py and FourPhonon, phonon Boltzmann transport with three-phonon scattering and randomly sampled four-phonon processes, after a fit of force constants to given forces (14 atoms, 630 three-phonon q-points): 4.9 min on 16 vCPUs (AMD EPYC).", "Together these used 7.4 vCPU-hours."]}}